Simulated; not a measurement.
{"formula": "ZrAu6Al", "space_group": "C2/m", "property": "Mössbauer parameters", "of": {"nucleus": "197Au"}, "method": {"name": "r²SCAN", "program": "dft", "known_error": "Those of linear gold(I) were 11 to 38% too small, and those of square-planar gold(III) up to 1.9 mm/s off, most of all where the measured one is near zero."}, "notes": ["Spin–orbit coupling is left out, which can move the gradients at and beside Au. In our tests it moved some heavy elements' by next to nothing, and Bi's in Bi₂Se₃ by over half.", "Where the asymmetry is near 1, the signs and Vzz's axis say little."], "values": {"sites": {"Au1": {"isomer_shift_mm_per_s": null, "quadrupole_splitting_mm_per_s": 1.1, "Vzz_1e21_V_per_m2": 10.1, "asymmetry": 0.39, "Vzz_axis": "at 72° to its shortest bond (to Al)"}, "Au2": {"isomer_shift_mm_per_s": null, "quadrupole_splitting_mm_per_s": 0.6, "Vzz_1e21_V_per_m2": 4.87, "asymmetry": 0.99}, "Au3": {"isomer_shift_mm_per_s": null, "quadrupole_splitting_mm_per_s": 0.42, "Vzz_1e21_V_per_m2": 3.57, "asymmetry": 0.85, "Vzz_axis": "at 52° to its shortest bond (to Al)"}}}, "structure": {"cell": {"a": 9.092, "b": 4.325, "c": 7.906, "beta": 115.53}, "sites": [["Zr", "2a", 0, 0, 0], ["Au", "4i", 0.2333, 0, 0.3785], ["Au", "4i", 0.2519, 0, 0.8646], ["Au", "4i", 0.4878, 0, 0.2557], ["Al", "2c", 0, 0, 0.5]], "relaxed_in": "r²SCAN", "starting_structure": "a calculated one from the Alexandria database"}, "ground_state": {"method": "r²SCAN", "program": "dft", "energy_above_hull_meV_per_atom": 57, "magnetic_order": "none"}, "notes_on_the_results": {"notes": ["The parameters are for atoms at rest. Velocities are for the γ ray of 77.3 keV. The splitting has the sign of eQVzz, for the ground level's tabulated quadrupole moment Q of +547 mb (Stone, IAEA, INDC(NDS)-0833, 2021). A site's number counts its element's sites in the structure's order.", "At Au1 the isomer shift comes out as +1.55 mm/s.", "At Au2 the isomer shift comes out as +2.19 mm/s.", "At Au2 the asymmetry is so near 1 that the quadrupole splitting and Vzz have no sign.", "At Au3 the isomer shift comes out as +1.21 mm/s.", "By Löwdin's projections in the DFT code, Au1's d orbitals hold 9.67 electrons, and dxy + dx²−y² − (dxz + dyz)/2 − dz² is +0.03, with z along the axis of Vzz; Au2's d orbitals hold 9.64 electrons, and dxy + dx²−y² − (dxz + dyz)/2 − dz² is +0.03, with z along the axis of Vzz; Au3's d orbitals hold 9.67 electrons, and dxy + dx²−y² − (dxz + dyz)/2 − dz² is 0.00, with z along the axis of Vzz. These counts move charge from anions to cations, so they compare only between sites with like neighbours, and to about 0.03 electron. A positive imbalance makes Vzz more positive, but uneven p orbitals, which aren't counted, often outweigh it.", "The isomer shift is against a source in Pt, from the density at the nucleus by a straight line that is fitted to the measured shifts of 12 sites. It misses those by nearly a fifth of their range, so the shift isn't given as a value."]}, "run_times": {"this_property": ["r²SCAN single point with electric field gradients (8 atoms, 2,880 k-points): 1.9 min on 16 vCPUs (Intel Xeon).", "r²SCAN single point with electric field gradients on a coarser k-mesh as a check (8 atoms, 1,536 k-points): 2.2 min on 4 vCPUs (Intel Xeon).", "r²SCAN single point (8 atoms, 720 k-points): 17 s on 16 vCPUs (AMD EPYC).", "Together these used 43 vCPU-minutes."]}}